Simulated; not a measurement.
{"formula": "CaY2MoO6", "space_group": "P1", "property": "magnetic ground state among collinear orders", "method": {"name": "r²SCAN+U (U = 2.7 eV on Mo)", "program": "dft", "known_error": "On oxides and halides with a U in our tests, it told rightly whether a magnet has a net moment or is an antiferromagnet in 158 of 184, missed measured ordered moments by 0.3 μB on average, and gave an order to 10 of 11 that really have none. Its competing phases and elements may have used any of our builds. Put on one zero, their energies agreed within 0.13 meV per atom in nine of ten, but about one magnetic run in fifty ended in another state."}, "notes": ["The moments are spins alone, and a site's is that within a sphere whose radius is about 0.4 of its atom's shortest bond. That holds only a third to three quarters of a 4d or 5d ion's spin.", "A label such as O1 counts that element's sites, in the structure's order.", "The gap in r²SCAN+U may be too narrow, but a U on Mo or W can also open a gap in a crystal that is really a metal."], "caution": "Some of these results are doubtful; see the notes after them.", "structure": {"cell": {"a": 5.63, "b": 5.645, "c": 5.876, "alpha": 117.83, "beta": 90.37, "gamma": 119.49}, "sites": [["Ca", "1a", 0, 0, 0], ["Y", "1a", 0.2138, 0.4358, 0.6507], ["Y", "1a", 0.7241, 0.4449, 0.1681], ["Mo", "1a", 0.5152, 0.0247, 0.5377], ["O", "1a", 0.137, 0.5384, 0.331], ["O", "1a", 0.323, 0.2008, 0.8075], ["O", "1a", 0.4068, 0.1875, 0.3407], ["O", "1a", 0.5988, 0.9314, 0.8152], ["O", "1a", 0.7756, 0.9236, 0.3403], ["O", "1a", 0.8839, 0.4915, 0.8176]], "relaxed_in": "r²SCAN+U (U = 2.7 eV on Mo)", "starting_structure": "a calculated one from the Alexandria database"}, "values": {"magnetic_order": "antiferromagnetic", "kind_of_order_is_decided_in_this_method": true, "net_moment_μB_per_formula_unit": 0.0, "site_moments_μB": {"Mo": [1.11, -1.11], "O1": [0.05, -0.05], "O6": [0.03, -0.03]}, "list_of_orders": [{"order": "the ground state's order (spins opposed in half of the Mo–Mo pairs at 5.64 Å, all at 5.68 Å, none at 5.88 Å and all at 5.95 Å)", "energy_meV_per_magnetic_atom": -1.1}, {"order": "spins opposed in none of the Mo–Mo pairs at 5.64 Å, none at 5.68 Å, all at 5.88 Å and all at 5.95 Å", "energy_meV_per_magnetic_atom": -0.4}, {"order": "spins opposed in all of the Mo–Mo pairs at 5.64 Å, none at 5.68 Å, none at 5.88 Å and half at 5.95 Å", "energy_meV_per_magnetic_atom": -0.4}, {"order": "spins opposed in all of the Mo–Mo pairs at 5.64 Å, none at 5.68 Å, all at 5.88 Å and half at 5.95 Å", "energy_meV_per_magnetic_atom": -0.3}, {"order": "parallel spins", "energy_meV_per_magnetic_atom": 0}]}, "ground_state": {"method": "r²SCAN+U", "program": "dft", "energy_above_hull_meV_per_atom": 73}, "notes_on_the_results": {"notes": ["By their coarse meshes of k-points, the list's energies can be several meV off.", "Spins are opposed in half of the Mo–Mo pairs at 5.64 Å and in all at 5.68 Å. The spins form alternating (010) layers, 4.1 Å apart.", "This is the lowest state found from nine collinear starts. The list's distances and energies, per Mo, are from rougher runs with fewer k-points, on the structure relaxed from parallel spins. With the full k-points, and relaxed only where that promised a gain, this state lies 1.1 meV per Mo below parallel spins. Relaxing this order promised next to no gain, so its structure is the one to which the parallel start relaxed. The list leaves out further states, from 0.0 up.", "The electrons with a U may settle in several states, and this is the lowest that a search found in this cell."]}}